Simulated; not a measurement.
{"formula": "ScZr2Zn", "space_group": "Immm", "property": "relaxed structure and formation energy", "method": {"name": "r²SCAN", "program": "dft", "known_error": "On alloys and other crystals with few anions or none in our tests, it missed measured formation enthalpies by 0.05 eV per atom and volumes by 1.5% on average. Its competing phases and elements may have used any of our builds. Put on one zero, their energies agreed within 0.13 meV per atom in nine of ten, but about one magnetic run in fifty ended in another state."}, "notes": ["A learned potential took the relaxation's first steps, and DFT finished it. No distortion of lower symmetry was looked for, except any that an order of spins or orbitals brings, so the crystal may be unstable against one.", "The hull is built from a list of measured and predicted phases of these elements, in the same method. Most of those were relaxed by a learned potential and then loosely by DFT, which in a few left the potential's cell as it was.", "In our tests the cohesive energies of 22 transition metals missed by 0.4 eV per atom on average, and a compound carries its elements' errors in proportion.", "The states at the Fermi level are averaged over about 0.1 eV.", "The formation energy is relative to hcp Sc (ferromagnetic in r²SCAN, unlike the real metal; the moments lower that metal by about 40 meV per Sc atom), ω-Zr (lower in r²SCAN than its usual form) and hcp Zn.", "Our list of phases has no other structure of this formula, so none was compared."], "values": {"formation_energy_eV_per_atom": -0.126, "energy_above_hull_meV_per_atom": 79, "cohesive_energy_eV_per_atom": 4.35, "band_gap_eV": 0.0, "states_at_fermi_level_per_eV_per_atom": 0.88, "unenhanced_sommerfeld_coefficient_mJ_per_K2_per_mol_of_atoms": 2.07, "density_g_per_cm3": 5.72, "volume_Å3_per_atom": 21.26, "magnetic_order": "none", "dimensions_of_bonding": 3, "is_polar": false, "nearest_neighbours_Å": {"Zr–Zn": 2.82, "Sc–Zn": 2.94}, "neighbours": {"Sc": "4 Zn at 2.94 Å, 8 Zr (4 at 3.32 and 4 at 3.41 Å) and 2 Sc at 3.34 Å", "Zr": "2 Zn at 2.82 Å, 6 Zr (4 at 3.03 and 2 at 3.34 Å) and 4 Sc (2 at 3.32 and 2 at 3.41 Å)", "Zn": "4 Zr at 2.82 Å and 4 Sc at 2.94 Å"}, "shortest_distances_of_other_pairs_Å": {"Zn–Zn": 3.34}, "lowest_mixture_of_other_formulas": [{"formula": "ScZr8", "space_group": "P6/mmm", "share_of_atoms": 0.5, "formation_energy_eV_per_atom": -0.02, "structure_is_by_analogy": true}, {"formula": "ScZn", "space_group": "Pm-3m", "share_of_atoms": 0.389, "formation_energy_eV_per_atom": -0.407, "structure_is_from": "the Materials Project"}, {"formula": "ZrZn", "space_group": "Pm-3m", "share_of_atoms": 0.111, "formation_energy_eV_per_atom": -0.322, "structure_is_from": "the Materials Project"}], "energy_above_that_mixture_meV_per_atom": 79}, "structure": {"cell": {"a": 3.345, "b": 4.845, "c": 10.493}, "sites": [["Sc", "2a", 0, 0, 0], ["Zr", "4j", 0.5, 0, 0.2832], ["Zn", "2c", 0.5, 0.5, 0]], "relaxed_in": "r²SCAN", "before_relaxation": {"source": "a calculated one from the Alexandria database", "space_group": "Immm", "cell": {"a": 3.298, "b": 4.896, "c": 10.594}, "sites": [["Sc", "2a", 0, 0, 0], ["Zr", "4j", 0.5, 0, 0.2796], ["Zn", "2c", 0.5, 0.5, 0]]}}, "notes_on_the_results": {"notes": ["No lower state came from starting with parallel or opposed spins."]}, "run_times": {"relaxation_and_ground_state": ["The learned potential PET-MAD, first guess at the structure, which DFT may not use (4 atoms): 7 s on 4 vCPUs (AMD EPYC).", "r²SCAN single point, 12 runs: from 5 s (4 atoms, 432 k-points, light settings) to 20 s (8 atoms, 216 k-points, spin-polarised, light settings) on 4 vCPUs (Intel Xeon), summing to 2.0 min.", "r²SCAN single point, 3 runs (8 atoms, 240 k-points, spin-polarised, light settings): 6 to 7 s each on 16 vCPUs, summing to 19 s.", "r²SCAN relaxation (4 atoms, 480 k-points, 6 steps): 13 s on 4 vCPUs (Intel Xeon).", "r²SCAN relaxation (4 atoms, 2,560 k-points, 6 steps): 13 s on 16 vCPUs (Intel Xeon).", "r²SCAN single point with band energies (4 atoms, 540 k-points, bands at 408 k-points): 13 s on 4 vCPUs (Intel Xeon).", "Together these used 19 vCPU-minutes."]}}